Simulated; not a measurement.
{"formula": "CoGa", "space_group": "Pm-3m", "property": "electron–phonon coupling and superconductivity", "method": {"name": "An attempt at harmonic phonons and their coupling to the electrons by linear response in r²SCAN, without spin–orbit coupling, and then at the isotropic Eliashberg equations, with an assumed μ* of 0.13, the conventional value (arXiv:cond-mat/9604124), which we take at the phonons' root mean square energy", "program": "dft", "known_error": "In our tests on 39 superconductors it gave 0.3 to 5.5 times the measured transition temperature, and typically 1.3 times, on 20 its λ was typically 1.5 times the value inferred from experiment, and a few metals that hardly superconduct, or don't, got transitions of up to 12 K."}, "notes": ["The remaining notes are on the crystal's structure and ground state.", "r²SCAN can give a metal moments that are too large, or that the real one lacks, and can choose the wrong order."], "caution": "Some of these results are doubtful; see the notes after them.", "structure": {"cell": {"a": 2.856}, "sites": [["Co", "1a", 0, 0, 0], ["Ga", "1b", 0.5, 0.5, 0.5]], "relaxed_in": "r²SCAN", "starting_structure": "a measured one from the Crystallography Open Database"}, "values": {"electron_phonon_coupling_lambda": null, "superconducting_temperature_K": null}, "ground_state": {"method": "r²SCAN", "program": "dft", "energy_above_hull_meV_per_atom": 0, "magnetic_order": "antiferromagnetic"}, "notes_on_the_results": {"notes": ["No value is given. The ground state has moments, which a run in PBEsol didn't keep, and this calculation is of the crystal without them.", "The run's numbers follow all the same. They may be far off.", "The DFT code relaxed the crystal again in r²SCAN, where its volume is 1.3% smaller. Linear response gave its harmonic phonons and their coupling to the electrons, on a mesh that stands for a supercell 12 Å wide. The electrons' smearing of 0.4 eV, with which the phonons were calculated, can hide a weak charge-density wave.", "Coupling: λ = 0.11, with 0.42 states per eV per atom at r²SCAN's Fermi level. The phonons that couple have a logarithmic mean of 18.6 meV and a root mean square of 22.3 meV, so λ⟨ω²⟩ = 55 meV². That product goes inversely as the mass of the atoms that move, so it compares the strength of scattering only between crystals of like masses. The highest phonon is 36.4 meV.", "Phonons under 21.9 meV give half of λ. By wavevector, the 25% of the zone that couples most strongly gives half. The three lowest of the 6 branches give 68%. By the atoms that move, Co gives 0.06 and Ga gives 0.05.", "Transition: the isotropic Eliashberg equations give none down to 0.1 K with an assumed repulsion of μ* = 0.13, or even 0.10.", "The coupling makes the electrons 1 + λ = 1.11 times as heavy, and with that their heat capacity over the temperature is γ = 2.20 mJ/(mol K²) per formula unit. The bands alone give a plasma energy of E = 4.1 eV and a Fermi speed of v = 0.42 × 10⁶ m/s, in the mean over directions. With no isotropic transition, no gap, penetration depth or coherence length is given.", "With an eighth of the points on the mesh for the Fermi surface, λ comes out 2% higher. The full mesh's density of states is within 3% of the converged one. The phonons' own mesh wasn't refined. The phonons were calculated directly at only some of the wavevectors that would double the primitive cell, so an instability there could be missed. They are only interpolated at q = (0.5, 0, 0) and q = (0.5, 0.5, 0) in the reciprocal axes of the cell that is given.", "The remaining notes are on the crystal's structure and ground state.", "In its magnetic order, a distortion strains the crystal by up to 1.9%, which is averaged out in the structure that is given."]}, "run_times": {"this_property": ["r²SCAN single point (2 atoms, 500 k-points): 1 s on 4 vCPUs (AMD EPYC).", "r²SCAN relaxation, 2 runs (2 atoms): 9 s (9,826 k-points, 2 steps) and 10 s (4,000 k-points, 4 steps) on 4 vCPUs (AMD EPYC).", "r²SCAN DFPT electron–phonon coupling with its ground state, Boltzmann resistivity and Eliashberg equations (2 atoms, 1,458 k-points, 54-point q-mesh, 27,648-point fine k- and q-mesh): 3.0 min on 16 vCPUs (AMD EPYC).", "Together these used 50 vCPU-minutes."]}}